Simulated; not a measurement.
{"film": "amorphous In–Ga–Zn oxide (In:Ga:Zn = 3:1:2)", "defect": "none", "method": "Plane-wave PAW DFT in VASP 6.6.1, with the potentials In_d, Ga_d_GW, Zn, O and H, at 450 eV, in a periodic amorphous cell of about 72 metal atoms, made self-consistent at the one k-point (¼, ¼, ¼). Each run begins with a rough one in PBEsol, which in a charged cell gives a BRMIX warning, as it starts from neutral atoms. Every run is a single point at a structure that r²SCAN relaxed in our DFT code, in a cell that a learned potential had quenched. r²SCAN and LAK are meta-GGAs, and HSE06 is a screened hybrid. A shift is a core electron's binding energy, as XPS sees it, less its element's mean in the perfect cell. An initial-state shift has no hole, and is that of the depth of r²SCAN's 1s level, for the metals too. A shift with the hole comes from the cost in total energy of taking an electron from one atom's O 1s, In 3d, Ga 2p or Zn 2p shell and out of the cell, while the valence electrons relax, without spin, and the atoms and the other core electrons are held. That cost less the 1s level's depth is set against its mean over eight O, or two atoms of that metal, drawn at random from the perfect cell, and the difference is added to the initial-state shift. So a cell's drawn atoms of one element have the same mean shift in every method, and the methods' agreement on the metals is partly by construction. The crystals were relaxed in r²SCAN in VASP, and then run likewise. In, Ga and Zn count as bonded to O within 2.65, 2.35 and 2.5 Å, and to H within 2.45, 2.2 and 2.25, and H to O within 1.3.", "film's_making": "The film is modelled by 7 cubic, periodic and stoichiometric cells of 168 atoms, with no surface and no hydrogen of their own. A learned potential cooled each from a melt, at 10 K/ps from 1,900 to 700 K, at no pressure. 1 more of this film's cells was dropped for beginning to crystallise. r²SCAN relaxed the cells to zero pressure, though a cube keeps a shear stress of about 1 GPa, and aged them: it put a vacancy (neutral, and +2) or a proton at each O, or a hydride beside each metal atom, relaxed, undid that and relaxed again, and kept any form that was over 0.04 eV lower with no O–O or metal–metal bond. A wider search can still find lower ones. A sputtered or ALD film isn't made so, and its structure may differ.", "known_errors": "An initial-state shift can have the wrong sign beside a defect: in our first 450 or so defects, r²SCAN's hole added 0.4 to 1.0 eV at a hydroxyl, and took 0.3 to 1.0 eV from a metal with trapped electrons, 0.2 ± 0.1 from a hydride's metal and 0.1 ± 0.2 from an O beside a vacancy. Beside a charged defect that was alone, with no free carriers, the shifts would be roughly 0.2 eV higher for each positive charge and lower for each negative one, which can be 100% of them, and that isn't added. The few drawn atoms leave the zero of the shifts with a hole unsure by about 0.04 eV, or 8% of a shift of 0.5 eV. In five defects' cells, a cutoff of 600 eV or four k-points moved r²SCAN's shifts by at most 0.01 eV, or 2% of their mean size. Between gases, such shifts were within about 5% of those of PySCF with all electrons, though each metal had only two or three gases. No larger cell was tried, and no second code has repeated a film.", "lab_check": "Against hydroxyls' measured O 1s shifts in eight crystalline hydroxides and oxyhydroxides, r²SCAN's were 14% (0.16 eV) off on average, mostly too small, which passes our bar of 25%. LAK's and HSE06's were 12% off. In amorphous InGaZnO₄, ZnGa₂O₄ and ZnAl₂O₄, seven separations of O 1s from a metal's line, less the same in that metal's own oxide, were 92% (0.23 eV) off in r²SCAN, which misses that bar, though the sources themselves scatter by 0.1 to 0.3 eV. The shifts of metal–metal bonds in GaSe and InSe had the right sign and were 33% too small, but are too few for a test. No shift at a vacancy or a hydride was checked.", "series": "XPS shifts: perfect cells of amorphous In–Ga–Zn oxide (In:Ga:Zn = 3:1:2)", "cell": {"name": "cell 2", "atoms": "In36 Ga12 Zn24 O96", "side_Å": 12.87, "film's_density_g/cm³": 6.19}, "atoms": [{"line": "In 3d of atom 27", "neighbours": "O at 2.14, 2.17, 2.17, 2.21, 2.28 and 2.45 Å; nearest metal Zn at 3.16 Å", "initial-state_shift_in_r²SCAN_eV": 0.2, "shift_with_the_hole_eV": {"r²SCAN": 0.18, "LAK": 0.19, "HSE06": 0.18}}, {"line": "In 3d of atom 32", "neighbours": "O at 2.13, 2.17, 2.17, 2.17, 2.22 and 2.27 Å; nearest metal Zn at 2.91 Å", "initial-state_shift_in_r²SCAN_eV": -0.26, "shift_with_the_hole_eV": {"r²SCAN": -0.23, "LAK": -0.24, "HSE06": -0.24}}, {"line": "Ga 2p of atom 43", "neighbours": "O at 1.82, 1.82, 1.84 and 1.93 Å; nearest metal Zn at 2.80 Å", "initial-state_shift_in_r²SCAN_eV": -0.18, "shift_with_the_hole_eV": {"r²SCAN": -0.18, "LAK": -0.18, "HSE06": -0.2}}, {"line": "Ga 2p of atom 44", "neighbours": "O at 1.82, 1.82, 1.85 and 1.88 Å; nearest metal In at 2.81 Å", "initial-state_shift_in_r²SCAN_eV": 0.11, "shift_with_the_hole_eV": {"r²SCAN": 0.11, "LAK": 0.11, "HSE06": 0.13}}, {"line": "Zn 2p of atom 48", "neighbours": "O at 1.88, 1.97, 1.98 and 2.05 Å; nearest metal Zn at 2.78 Å", "initial-state_shift_in_r²SCAN_eV": -0.05, "shift_with_the_hole_eV": {"r²SCAN": -0.07, "LAK": -0.06, "HSE06": -0.07}}, {"line": "Zn 2p of atom 69", "neighbours": "O at 1.91, 1.93, 1.98 and 1.99 Å; nearest metal In at 3.00 Å", "initial-state_shift_in_r²SCAN_eV": -0.11, "shift_with_the_hole_eV": {"r²SCAN": -0.09, "LAK": -0.09, "HSE06": -0.08}}, {"line": "O 1s of atom 73", "neighbours_(and_how_many_O_each_metal_has)": "Ga at 1.86 Å (5 O), Zn at 1.94 Å (4 O), Ga at 2.00 Å (5 O), Zn at 2.08 Å (4 O)", "initial-state_shift_in_r²SCAN_eV": 0.42, "shift_with_the_hole_eV": {"r²SCAN": 0.65, "LAK": 0.64, "HSE06": 0.66}}, {"line": "O 1s of atom 89", "neighbours_(and_how_many_O_each_metal_has)": "Zn at 1.98 Å (4 O), In at 2.13 Å (6 O), In at 2.19 Å (6 O), In at 2.23 Å (5 O)", "initial-state_shift_in_r²SCAN_eV": -0.54, "shift_with_the_hole_eV": {"r²SCAN": -0.52, "LAK": -0.53, "HSE06": -0.52}}, {"line": "O 1s of atom 111", "neighbours_(and_how_many_O_each_metal_has)": "Zn at 2.00 Å (4 O), In at 2.15 Å (5 O), In at 2.19 Å (5 O), In at 2.20 Å (6 O)", "initial-state_shift_in_r²SCAN_eV": 0.5, "shift_with_the_hole_eV": {"r²SCAN": 0.37, "LAK": 0.39, "HSE06": 0.4}}, {"line": "O 1s of atom 117", "neighbours_(and_how_many_O_each_metal_has)": "Zn at 2.02 Å (4 O), Ga at 2.10 Å (5 O), In at 2.22 Å (6 O), In at 2.24 Å (6 O)", "initial-state_shift_in_r²SCAN_eV": -0.02, "shift_with_the_hole_eV": {"r²SCAN": -0.18, "LAK": -0.18, "HSE06": -0.18}}, {"line": "O 1s of atom 145", "neighbours_(and_how_many_O_each_metal_has)": "Ga at 1.90 Å (5 O), In at 2.04 Å (5 O), In at 2.20 Å (6 O)", "initial-state_shift_in_r²SCAN_eV": -0.31, "shift_with_the_hole_eV": {"r²SCAN": -0.19, "LAK": -0.15, "HSE06": -0.17}}, {"line": "O 1s of atom 146", "neighbours_(and_how_many_O_each_metal_has)": "Zn at 1.88 Å (4 O), Zn at 1.91 Å (4 O), In at 2.14 Å (6 O)", "initial-state_shift_in_r²SCAN_eV": -0.16, "shift_with_the_hole_eV": {"r²SCAN": -0.21, "LAK": -0.2, "HSE06": -0.24}}, {"line": "O 1s of atom 149", "neighbours_(and_how_many_O_each_metal_has)": "Zn at 1.97 Å (4 O), Zn at 1.99 Å (5 O), Zn at 2.00 Å (4 O), Ga at 2.04 Å (5 O)", "initial-state_shift_in_r²SCAN_eV": -0.68, "shift_with_the_hole_eV": {"r²SCAN": -0.6, "LAK": -0.63, "HSE06": -0.65}}, {"line": "O 1s of atom 161", "neighbours_(and_how_many_O_each_metal_has)": "Zn at 1.98 Å (4 O), In at 2.14 Å (6 O), In at 2.23 Å (6 O), In at 2.24 Å (6 O)", "initial-state_shift_in_r²SCAN_eV": 0.06, "shift_with_the_hole_eV": {"r²SCAN": -0.07, "LAK": -0.07, "HSE06": -0.05}}], "initial-state_shifts_of_all_its_atoms_in_r²SCAN_eV": {"In": {"atoms": 36, "standard_deviation": 0.32, "least": -0.49, "most": 0.88, "mean_by_neighbours,_where_three_or_more_have_them": {"the 17 with 5 O": 0.07, "the 18 with 6 O": -0.08}}, "Ga": {"atoms": 12, "standard_deviation": 0.25, "least": -0.36, "most": 0.43, "mean_by_neighbours,_where_three_or_more_have_them": {"the 6 with 4 O": 0.03, "the 5 with 5 O": 0.01}}, "Zn": {"atoms": 24, "standard_deviation": 0.2, "least": -0.35, "most": 0.42, "mean_by_neighbours,_where_three_or_more_have_them": {"the 20 with 4 O": 0.01, "the 4 with 5 O": -0.06}}, "O": {"atoms": 96, "standard_deviation": 0.32, "least": -0.71, "most": 1.02, "mean_by_neighbours,_where_three_or_more_have_them": {"the 12 with In2Ga": -0.1, "the 9 with In2GaZn": 0.24, "the 8 with In2Zn": -0.24, "the 13 with In2Zn2": 0.03, "the 4 with In3": -0.41, "the 4 with In3Ga": 0.08, "the 15 with In3Zn": 0.05, "the 5 with In4": 0.05, "the 3 with InGa2Zn": 0.22, "the 5 with InGaZn": -0.27, "the 7 with InGaZn2": 0.16, "the 4 with InZn3": 0.12}}}, "mean_binding_energy_of_O_1s_less_a_metal_line's,_less_the_same_in_its_crystalline_oxide_eV": {"In 3d, against In₂O₃": {"r²SCAN": 0.0, "LAK": -0.02, "HSE06": -0.04}, "Ga 2p, against β-Ga₂O₃": {"r²SCAN": -0.47, "LAK": -0.47, "HSE06": -0.48}, "Zn 2p, against ZnO": {"r²SCAN": -0.35, "LAK": -0.32, "HSE06": -0.32}}, "mean_seconds_for_one_hole_on_16_vCPUs,_with_the_last_two_starting_from_r²SCAN's_orbitals": {"the start in PBEsol": 282, "r²SCAN": 451, "LAK": 552, "HSE06": 3028}, "run_times": ["r²SCAN ground state, with core levels and field gradients, in VASP (168 atoms): 549 s on 16 vCPUs (AMD EPYC).", "single points with a core hole in r²SCAN, then LAK, then HSE06, in VASP, 14 runs (168 atoms): 2,280 to 6,067 s each on 16 vCPUs (AMD EPYC, Intel Xeon).", "LAK ground state, with core levels and field gradients, in VASP (168 atoms): 531 s on 16 vCPUs (AMD EPYC).", "HSE06 ground state, with core levels and field gradients, in VASP (168 atoms): 2,509 s on 16 vCPUs (Intel Xeon)."]}